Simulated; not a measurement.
{"formula": "Mn2(PO4)F", "space_group": "C2/c", "property": "a calculation that gave no result", "of": {"calculation": "magnetocrystalline anisotropy", "settings": {"functional": "r2SCAN", "self-consistent": false}}, "method": {"name": "magnetocrystalline anisotropy, for the crystal as relaxed in r²SCAN+U (U = 1.7 eV on Mn)", "program": "dft"}, "notes": ["The remaining notes are on the crystal's structure and ground state.", "In our tests on oxides of divalent Mn or Ni, the gap in r²SCAN with a U was mostly too narrow, by up to 1.8 eV.", "r²SCAN+U can choose the wrong magnetic order, or give one to a crystal that really has none."], "structure": {"cell": {"a": 13.455, "b": 6.519, "c": 10.133, "beta": 120.19}, "sites": [["Mn", "8f", 0.0554, 0.2345, 0.4951], ["Mn", "8f", 0.1555, 0.3964, 0.8507], ["P", "8f", 0.1757, 0.0935, 0.3064], ["O", "8f", 0.0839, 0.0356, 0.1422], ["O", "8f", 0.1325, 0.2814, 0.3559], ["O", "8f", 0.1936, 0.0829, 0.9174], ["O", "8f", 0.2105, 0.3554, 0.6879], ["F", "8f", 0.0137, 0.4059, 0.8916]], "relaxed_in": "r²SCAN+U (U = 1.7 eV on Mn)", "starting_structure": "a measured one from the Crystallography Open Database"}, "ground_state": {"method": "r²SCAN+U", "program": "dft", "energy_above_hull_meV_per_atom": 0, "magnetic_order": "ferrimagnetic"}, "notes_on_the_results": {"notes": ["The anisotropy is not settled, since the spins' response to spin–orbit coupling comes out unstable. An unstable response may be the method's fault, or the calculated collinear order may be no minimum.", "The remaining notes are on the crystal's structure and ground state.", "Its opposed Mn moments are equal, as in an antiferromagnet, and it counts as ferrimagnetic only because no symmetry relates their sites."]}, "run_times": {"this_calculation": ["r²SCAN single point with force-theorem magnetic anisotropy, stopped by an error, 3 runs (32 atoms, 30 k-points, spin-polarised): 60 to 97 s each on 16 vCPUs (AMD EPYC), summing to 3.7 min."]}}